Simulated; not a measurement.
{"formula": "CaCu6In6", "space_group": "Immm", "property": "relaxed structure and formation energy", "method": {"name": "r²SCAN", "program": "dft", "known_error": "On alloys and other crystals with few anions or none in our tests, it missed measured formation enthalpies by 0.05 eV per atom and volumes by 1.5% on average. Its competing phases and elements may have used any of our builds. Put on one zero, their energies agreed within 0.13 meV per atom in nine of ten, but about one magnetic run in fifty ended in another state."}, "notes": ["A learned potential took the relaxation's first steps, and DFT finished it. No distortion of lower symmetry was looked for, except any that an order of spins or orbitals brings, so the crystal may be unstable against one.", "The hull is built from a list of measured and predicted phases of these elements, in the same method. Most of those were relaxed by a learned potential and then loosely by DFT, which in a few left the potential's cell as it was.", "In our tests the cohesive energies of 22 transition metals missed by 0.4 eV per atom on average, and a compound carries its elements' errors in proportion.", "The states at the Fermi level are averaged over about 0.1 eV.", "A label such as Cu1 counts that element's sites, in the structure's order.", "The formation energy is relative to fcc Ca, fcc Cu and tetragonal In.", "Our list of phases has no other structure of this formula, so none was compared.", "The relaxed crystal is itself among the listed phases, one from the Materials Project."], "values": {"formation_energy_eV_per_atom": -0.16, "energy_above_hull_meV_per_atom": 15, "cohesive_energy_eV_per_atom": 3.22, "band_gap_eV": 0.0, "states_at_fermi_level_per_eV_per_atom": 0.3, "unenhanced_sommerfeld_coefficient_mJ_per_K2_per_mol_of_atoms": 0.7, "density_g_per_cm3": 8.09, "volume_Å3_per_atom": 17.54, "magnetic_order": "none", "dimensions_of_bonding": 3, "is_polar": false, "nearest_neighbours_Å": {"Cu–Cu": 2.67, "Cu–In": 2.73, "Ca–In": 3.09}, "neighbours": {"Ca": "8 In (2 at 3.09, 2 at 3.16 and 4 at 3.18 Å) and 12 Cu (4 at 3.47 and 8 at 3.52 Å)", "Cu1": "4 Cu at 2.67 Å, 6 In (2 at 2.76, 2 at 2.81 and 2 at 2.84 Å) and 2 Ca at 3.47 Å [distorted icosahedron]", "Cu2": "4 Cu (2 at 2.67 and 2 at 2.70 Å), 6 In (2 at 2.73 and 4 at 2.79 Å) and 2 Ca at 3.52 Å [icosahedron]", "In1": "6 Cu (4 at 2.79 and 2 at 2.84 Å), 7 In (1 at 2.98, 2 at 3.29 and 4 at 3.41 Å) and 1 Ca at 3.09 Å", "In2": "6 Cu (4 at 2.79 and 2 at 2.81 Å), 7 In (1 at 2.92, 2 at 3.07 and 4 at 3.41 Å) and 1 Ca at 3.16 Å", "In3": "6 Cu (4 at 2.73 and 2 at 2.76 Å), 5 In (2 at 3.07, 2 at 3.29 and 1 at 3.37 Å) and 2 Ca at 3.18 Å"}, "lowest_mixture_of_other_formulas": [{"formula": "Cu10In7", "space_group": "C2/m", "share_of_atoms": 0.688, "formation_energy_eV_per_atom": -0.051, "structure_is_from": "the Materials Project"}, {"formula": "CaIn2", "space_group": "P6_3/mmc", "share_of_atoms": 0.231, "formation_energy_eV_per_atom": -0.594, "structure_is_from": "the Materials Project"}, {"formula": "Cu7In3", "space_group": "P-1", "share_of_atoms": 0.081, "formation_energy_eV_per_atom": -0.038, "structure_is_from": "the Materials Project"}], "energy_above_that_mixture_meV_per_atom": 15}, "structure": {"cell": {"a": 5.391, "b": 9.16, "c": 9.232}, "sites": [["Ca", "2a", 0, 0, 0], ["Cu", "4h", 0, 0.2619, 0.5], ["Cu", "8k", 0.25, 0.25, 0.25], ["In", "4g", 0, 0.3372, 0], ["In", "4i", 0, 0, 0.3419], ["In", "4j", 0.5, 0, 0.1824]], "relaxed_in": "r²SCAN", "before_relaxation": {"source": "a calculated one from the Materials Project", "space_group": "Immm", "cell": {"a": 5.361, "b": 9.194, "c": 9.274}, "sites": [["Ca", "2a", 0, 0, 0], ["Cu", "4h", 0, 0.2624, 0.5], ["Cu", "8k", 0.25, 0.25, 0.25], ["In", "4g", 0, 0.337, 0], ["In", "4i", 0, 0, 0.3422], ["In", "4j", 0.5, 0, 0.1829]]}}, "notes_on_the_results": {"notes": ["No lower state came from starting with parallel spins."]}, "run_times": {"relaxation_and_ground_state": ["The learned potential PET-MAD, first guess at the structure, which DFT may not use (13 atoms): 16 s on 4 vCPUs (AMD EPYC).", "r²SCAN single point, 5 runs (13 atoms): from 11 s (45 k-points, spin-polarised) to 70 s (384 k-points) on 4 vCPUs, summing to 2.5 min.", "r²SCAN relaxation (13 atoms, 160 k-points, 5 steps): 9 s on 16 vCPUs (AMD EPYC).", "r²SCAN single point with band energies (13 atoms, 180 k-points, bands at 182 k-points): 70 s on 4 vCPUs (Intel Xeon 6975P-C).", "Together these used 18 vCPU-minutes."]}}